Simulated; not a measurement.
{"formula": "Al(SO4)(OH)·3H2O", "space_group": "P-1", "property": "Bader charges", "method": {"name": "r²SCAN+rVV10, with Bader's analysis of the density", "program": "our DFT code", "known_error": "In our tests on over 100 crystals, our DFT code's and VASP's mean charges of an element differed by 0.01 e in the median, and by about 0.3 e at most, in perchlorates, where our DFT code's match a calculation with all the electrons."}, "notes": ["Sites are numbered by element in the order of the structure's list, and are given only where an element's atoms differ by 0.05 e or more.", "A Bader charge is not an oxidation state: in a salt it's usually smaller, and in an alloy it also counts how the atoms share the space.", "Our own script averages the atoms' charges, and gives any maximum of the density on a bond between two like atoms of a non-metal or metalloid to those atoms.", "The remaining notes are on the crystal's structure and ground state.", "In a crystal of molecules, the gap in r²SCAN+rVV10 was typically 35 to 45% narrower than by G₀W₀ in our tests."], "values": {"mean_charges_e": {"Al": 2.62, "H": 0.66, "S": 4.1, "O": -1.42}, "charges_of_unlike_sites_e": {"O1": -1.37, "O2": -1.37, "O3": -1.46, "O4": -1.42, "O5": -1.42, "O6": -1.41, "O7": -1.51, "O8": -1.37}, "mean_basin_volumes_Å3": {"Al": 3.1, "H": 1.5, "S": 3.5, "O": 15.5}}, "structure": {"cell": {"a": 5.483, "b": 7.445, "c": 7.641, "alpha": 73.49, "beta": 86.25, "gamma": 75.16}, "sites": [["Al", "2i", 0.1128, 0.1274, 0.3513], ["H", "2i", 0.1142, 0.793, 0.9445], ["H", "2i", 0.1519, 0.254, 0.0074], ["H", "2i", 0.1662, 0.5214, 0.6898], ["H", "2i", 0.174, 0.6399, 0.4801], ["H", "2i", 0.1797, 0.0803, 0.6857], ["H", "2i", 0.3692, 0.3835, 0.3131], ["H", "2i", 0.4433, 0.8328, 0.6494], ["S", "2i", 0.4213, 0.7778, 0.1969], ["O", "2i", 0.0244, 0.2442, 0.1046], ["O", "2i", 0.106, 0.6496, 0.6016], ["O", "2i", 0.1482, 0.0068, 0.6071], ["O", "2i", 0.3001, 0.2922, 0.8012], ["O", "2i", 0.3048, 0.6161, 0.2894], ["O", "2i", 0.3246, 0.8685, 0.0108], ["O", "2i", 0.3595, 0.9186, 0.3081], ["O", "2i", 0.3817, 0.2452, 0.3291]], "relaxed_in": "r²SCAN+rVV10", "starting_structure": "a calculated one from the Open Quantum Materials Database"}, "ground_state": {"method": "r²SCAN+rVV10", "program": "our DFT code", "energy_above_hull_meV_per_atom": 0, "magnetic_order": "none"}, "run_times": {"this_property": ["Our DFT code, r²SCAN+rVV10 single point with Bader charges (34 atoms, 140 k-points): 28 s on 16 vCPUs (Intel Xeon)."]}}